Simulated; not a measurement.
{"material": "amorphous SiO₂/largely crystalline HfO₂ with an oxide layer of 50% Mo and 50% P", "family": "dipole layers between amorphous silica and largely crystalline hafnia", "design": {"dopant": "Mo", "codopant": "P", "share": 50}, "added_cations_1e14_per_cm2": {"Mo": 3.63, "P": 3.63}, "method": "Learned potentials made this structure. NEP89 quenched the two films, and PET-MAD relaxed them, and then, with every mass set to 25 u, melted the middle of the stack at 5000 K, held it at 3200 K for 4.5 ps, cooled it to 1400 K in 9 ps and then to 100 K, and relaxed it. r²SCAN at 500 eV (PAW, Γ point, dipole correction) then relaxed it for up to 12 steps, towards 0.12 eV/Å. Atoms tagged 0 stayed where the potentials put them, and those tagged 2 moved as one body. The undoped stacks' and crystalline oxides' values were calculated beforehand in the DFT code, with the same PAW files. A threshold shift is the vacuum step of a blank, which is the same stack with a layer of HfO₂, less this stack's. In trials with P alone, no chain of bonds joined the silica to the hafnia in 3 of 16 cells. The shift of such a cell is that of two separate faces with the oxide between them, and not of a bonded gate stack.", "check_against_measurements": "This method missed its check: for six elements, differences between mean shifts were 0.32 V off, where 0.25 was allowed and predicting no change gives 0.44. That supports a large change's direction, and not its size. The other quantities are unchecked. No measured shift was compared for Mo. No measured shift was compared for P.", "limits": "There is no silicon channel, gate metal or fixed charge, and the layer was put at the interface by hand. The potentials have no explicit long-range electrostatics. PET-MAD's energies favour large dipoles more than r²SCAN's do, so it probably exaggerates differences between layers. The slab's free faces can set its gap. The melt's height is fixed by an assumed volume for each oxide, which the added thickness mostly repeats.", "note": "This is one small glass. Its step scatters from glass to glass by 0.6 to 1.2 V, depending on the layer, so only the mean of many is a prediction. A state's shares are as the DFT code divides it among the atoms, and another division would give other shares.", "zero_of_the_shifts": "The blank only adds HfO₂ to HfO₂, which should shift nothing, yet its vacuum step lies 0.26 ± 0.05 V from that of the stack with no layer, for an unknown cause. So the zero of these shifts is unsure by about that much, and those from the blank were mostly more negative than the measured ones.", "threshold_shift_of_all_cells_V": {"mean": -0.335, "standard_error": 0.084, "cells": 124, "mean_from_the_stack_with_no_layer": -0.061}, "r2SCAN": {"vacuum_step_hafnia_less_silica_eV": -0.749, "slab_gap_eV": 2.504, "highest_filled_state_shares": {"Si": 0.0, "O": 0.95, "Hf": 0.05, "P": 0.0, "Mo": 0.0}, "lowest_empty_state_shares": {"Si": 0.0, "O": 0.37, "Hf": 0.04, "P": 0.0, "Mo": 0.59}, "threshold_shift_V": -1.272, "largest_force_left_eV_per_angstrom": 0.112, "dopants": {"Mo": {"effective_coordination_number": 4.2, "oxygen_bond_angstrom": 1.812, "share_of_its_oxygens_on_Si": 0.06, "share_of_its_oxygens_on_Hf": 0.82}, "P": {"effective_coordination_number": 3.91, "oxygen_bond_angstrom": 1.536, "share_of_its_oxygens_on_Si": 0.13, "share_of_its_oxygens_on_Hf": 0.8}}, "Si_O_Si_bridges": 46, "oxygens_on_one_Si": 4, "O_O_bonds": 0}, "structure_from_the_learned_potentials": {"cell_angstrom": [10.5, 10.5, 31.0], "elements": "Si O O Si O O Si O O O O O O O O O O O Si Si O Si O O O O Si Si O O Si O O Si Si O Si O Si Si O O O O Si Si O O O O O O O Si Si O O O Si Si Si O O Si O O O Si O O O Si O Hf Hf O Hf O O O Hf O O Hf O O O O O O Hf Hf Hf O O O O Hf O Hf Hf O O Hf Hf O O Hf O Hf Hf O Hf O Hf O Hf O O O O O Hf O O Hf O O O Hf O O O O O O O O O O O Hf O Hf O P O O O O O O O O O O Mo P O O O Mo Mo Mo O P O O O P O O O O", "tags": "110110010111001001101111011001000100010100000111100100100011011010001010111222122112212221121211222211121221122221121111221122121121211221221112111111111111111111111111111111", "positions_angstrom": [[4.96, 9.91, 12.693], [3.602, 6.784, 9.961], [6.627, 9.704, 5.635], [10.406, 0.15, 11.131], [8.502, 6.973, 14.76], [6.718, 4.893, 7.829], [4.509, 2.993, 8.542], [5.902, 2.876, 9.342], [7.6, 8.615, 7.927], [1.355, 0.096, 11.876], [5.217, 5.976, 11.827], [7.588, 9.401, 10.42], [5.556, 5.339, 5.492], [1.045, 4.351, 6.153], [3.53, 10.106, 10.166], [8.348, 3.036, 8.492], [1.243, 9.675, 5.766], [7.31, 4.67, 10.472], [1.144, 6.719, 11.905], [0.204, 8.68, 6.542], [4.774, 8.525, 11.87], [7.837, 9.945, 11.935], [3.876, 0.598, 12.422], [0.964, 7.046, 10.313], [4.457, 6.346, 7.611], [9.055, 0.545, 11.939], [4.061, 7.107, 11.492], [7.862, 9.688, 6.712], [9.864, 2.401, 6.455], [0.063, 3.278, 11.142], [4.021, 10.445, 8.652], [7.293, 3.114, 6.044], [2.915, 6.08, 5.519], [0.904, 2.458, 9.974], [3.371, 5.82, 8.674], [4.822, 3.277, 6.963], [7.117, 3.914, 9.073], [9.071, 7.272, 9.418], [1.555, 5.878, 6.408], [6.724, 6.012, 11.175], [3.652, 4.265, 9.092], [3.831, 10.454, 5.531], [1.917, 5.953, 7.989], [3.85, 1.557, 8.741], [6.113, 4.17, 6.49], [2.773, 0.62, 11.258], [6.551, 7.089, 9.953], [10.383, 7.21, 12.791], [6.42, 0.05, 12.412], [1.891, 1.73, 6.384], [5.171, 9.845, 7.67], [2.343, 2.088, 10.655], [8.015, 0.734, 7.2], [0.844, 2.901, 6.889], [8.79, 7.29, 13.218], [9.223, 9.119, 6.034], [2.683, 10.059, 7.816], [0.941, 3.118, 8.502], [10.474, 8.066, 9.526], [7.672, 8.116, 9.436], [2.395, 0.167, 6.329], [2.652, 7.161, 12.332], [8.29, 8.811, 12.969], [8.362, 2.306, 7.021], [10.192, 9.162, 10.646], [4.749, 7.971, 5.612], [0.517, 7.113, 6.151], [4.431, 6.442, 5.997], [7.85, 6.4, 12.245], [0.293, 8.938, 8.15], [0.057, 1.096, 9.823], [5.069, 9.499, 6.071], [10.494, 3.882, 21.836], [6.406, 1.994, 21.254], [1.084, 8.902, 21.273], [3.704, 9.086, 23.689], [4.821, 7.338, 23.978], [6.186, 0.335, 25.45], [5.353, 0.954, 17.55], [3.702, 5.592, 23.689], [4.819, 0.337, 23.975], [5.234, 8.639, 19.298], [7.482, 6.32, 20.229], [7.484, 9.08, 25.078], [3.704, 2.089, 23.687], [10.173, 7.259, 21.683], [8.954, 5.584, 23.689], [6.23, 2.081, 23.491], [8.629, 0.331, 25.5], [10.226, 9.142, 19.716], [6.98, 2.329, 16.892], [2.236, 9.085, 25.082], [2.246, 9.488, 17.908], [3.38, 3.839, 25.502], [2.55, 4.317, 20.412], [7.015, 3.828, 21.446], [8.628, 3.829, 25.499], [4.818, 3.84, 23.975], [8.633, 7.333, 25.506], [7.481, 2.08, 25.076], [10.174, 3.309, 15.226], [7.815, 8.898, 18.463], [8.328, 3.123, 15.728], [2.233, 2.087, 25.077], [9.026, 7.434, 19.8], [0.937, 3.837, 25.451], [8.955, 9.08, 23.689], [6.014, 9.112, 21.306], [7.952, 8.984, 20.97], [10.073, 7.332, 23.981], [10.069, 3.832, 23.976], [0.984, 9.076, 23.498], [7.484, 5.582, 25.078], [0.114, 0.259, 21.842], [8.672, 0.084, 19.662], [3.385, 7.339, 25.508], [0.698, 2.098, 21.392], [7.91, 0.978, 17.942], [1.095, 2.997, 13.546], [5.2, 0.357, 21.925], [6.232, 9.079, 23.494], [6.192, 7.333, 25.452], [6.075, 5.525, 21.294], [4.452, 3.891, 21.901], [6.187, 3.836, 25.45], [2.233, 5.588, 25.081], [6.474, 0.217, 19.81], [0.98, 2.081, 23.494], [8.279, 1.439, 21.029], [8.089, 7.867, 16.477], [6.231, 5.582, 23.493], [2.116, 5.008, 17.879], [0.981, 5.581, 23.496], [2.237, 7.256, 21.454], [7.407, 3.863, 18.391], [3.379, 0.338, 25.5], [8.953, 2.08, 23.686], [1.25, 5.102, 12.144], [0.942, 7.332, 25.457], [0.938, 0.337, 25.451], [0.186, 5.936, 19.513], [1.156, 5.671, 21.322], [5.212, 7.34, 21.861], [10.069, 0.331, 23.976], [9.3, 9.42, 15.829], [3.586, 3.229, 20.77], [9.317, 6.976, 17.765], [4.053, 9.526, 17.124], [6.46, 9.217, 16.46], [5.344, 3.889, 16.885], [2.104, 1.112, 18.097], [0.464, 2.816, 17.145], [0.043, 1.809, 19.429], [2.679, 2.045, 21.214], [1.552, 7.59, 17.481], [5.083, 5.378, 19.438], [4.672, 0.32, 15.692], [10.424, 10.414, 15.949], [10.336, 0.375, 17.538], [9.612, 4.28, 13.335], [1.303, 9.798, 15.966], [6.097, 4.996, 18.017], [0.77, 5.978, 17.628], [6.038, 9.77, 18.181], [6.026, 1.409, 15.25], [0.695, 1.639, 18.038], [4.781, 9.594, 14.284], [3.317, 1.25, 15.42], [6.642, 6.434, 17.133], [0.367, 3.895, 12.558], [4.693, 2.652, 19.89], [0.135, 5.177, 16.11], [10.247, 1.164, 15.127], [2.338, 9.479, 19.847]]}, "structure_after_r2SCAN": {"cell_angstrom": [10.5, 10.5, 31.0], "elements": "Si O O Si O O Si O O O O O O O O O O O Si Si O Si O O O O Si Si O O Si O O Si Si O Si O Si Si O O O O Si Si O O O O O O O Si Si O O O Si Si Si O O Si O O O Si O O O Si O Hf Hf O Hf O O O Hf O O Hf O O O O O O Hf Hf Hf O O O O Hf O Hf Hf O O Hf Hf O O Hf O Hf Hf O Hf O Hf O Hf O O O O O Hf O O Hf O O O Hf O O O O O O O O O O O Hf O Hf O P O O O O O O O O O O Mo P O O O Mo Mo Mo O P O O O P O O O O", "tags": "110110010111001001101111011001000100010100000111100100100011011010001010111222122112212221121211222211121221122221121111221122121121211221221112111111111111111111111111111111", "positions_angstrom": [[5.136, 9.916, 12.668], [3.68, 6.78, 9.95], [6.627, 9.704, 5.635], [10.573, 0.115, 11.175], [8.772, 6.867, 14.71], [6.718, 4.893, 7.829], [4.509, 2.993, 8.542], [5.899, 2.884, 9.345], [7.6, 8.615, 7.927], [1.505, 0.102, 11.941], [5.298, 5.998, 11.832], [7.78, 9.431, 10.391], [5.556, 5.339, 5.492], [1.045, 4.351, 6.153], [3.584, 10.096, 10.172], [8.348, 3.036, 8.492], [1.243, 9.675, 5.766], [7.338, 4.671, 10.457], [1.287, 6.702, 11.84], [0.204, 8.68, 6.542], [4.905, 8.551, 11.826], [8.0, 9.922, 11.929], [4.052, 0.609, 12.409], [1.062, 6.99, 10.247], [4.457, 6.346, 7.611], [9.23, 0.498, 11.99], [4.168, 7.14, 11.467], [7.862, 9.688, 6.712], [9.864, 2.401, 6.455], [0.208, 3.301, 11.128], [4.021, 10.445, 8.652], [7.293, 3.114, 6.044], [2.915, 6.08, 5.519], [1.006, 2.44, 9.97], [3.371, 5.82, 8.674], [4.822, 3.277, 6.963], [7.117, 3.914, 9.073], [9.149, 7.28, 9.419], [1.555, 5.878, 6.408], [6.805, 6.015, 11.188], [3.652, 4.265, 9.092], [3.831, 10.454, 5.531], [1.917, 5.953, 7.989], [3.85, 1.557, 8.741], [6.113, 4.17, 6.49], [2.9, 0.631, 11.292], [6.646, 7.123, 9.994], [10.513, 7.148, 12.707], [6.586, 0.059, 12.356], [1.891, 1.73, 6.384], [5.171, 9.845, 7.67], [2.446, 2.085, 10.667], [8.015, 0.734, 7.2], [0.844, 2.901, 6.889], [8.94, 7.223, 13.17], [9.223, 9.119, 6.034], [2.683, 10.059, 7.816], [0.941, 3.118, 8.502], [10.562, 8.05, 9.527], [7.76, 8.132, 9.434], [2.395, 0.167, 6.329], [2.754, 7.236, 12.291], [8.401, 8.736, 12.93], [8.362, 2.306, 7.021], [10.396, 9.122, 10.687], [4.749, 7.971, 5.612], [0.517, 7.113, 6.151], [4.431, 6.442, 5.997], [7.964, 6.322, 12.244], [0.293, 8.938, 8.15], [0.192, 1.057, 9.858], [5.069, 9.499, 6.071], [11.033, 3.662, 21.756], [6.943, 1.787, 21.209], [1.618, 8.69, 21.194], [4.242, 8.864, 23.604], [5.36, 7.115, 23.892], [6.725, 0.112, 25.365], [5.925, 0.842, 17.542], [4.241, 5.369, 23.604], [5.358, 0.114, 23.89], [5.786, 8.455, 19.2], [7.961, 6.128, 20.065], [8.023, 8.858, 24.993], [4.242, 1.866, 23.602], [10.698, 7.037, 21.586], [9.493, 5.361, 23.604], [6.769, 1.858, 23.406], [9.167, 0.108, 25.415], [10.772, 8.928, 19.626], [7.543, 2.212, 16.884], [2.775, 8.862, 24.997], [2.784, 9.31, 17.858], [3.918, 3.616, 25.416], [3.068, 4.085, 20.325], [7.539, 3.624, 21.341], [9.167, 3.607, 25.414], [5.357, 3.617, 23.89], [9.172, 7.11, 25.421], [8.02, 1.858, 24.991], [10.711, 3.139, 15.194], [8.353, 8.791, 18.386], [8.888, 2.899, 15.659], [2.772, 1.865, 24.992], [9.552, 7.239, 19.731], [1.476, 3.615, 25.366], [9.494, 8.858, 23.604], [6.549, 8.9, 21.222], [8.486, 8.766, 20.886], [10.611, 7.11, 23.896], [10.607, 3.61, 23.891], [1.523, 8.853, 23.413], [8.023, 5.359, 24.993], [0.64, 0.039, 21.75], [9.227, -0.086, 19.612], [3.924, 7.117, 25.423], [1.234, 1.88, 21.321], [8.511, 0.91, 17.944], [1.472, 2.952, 13.395], [5.72, 0.126, 21.838], [6.771, 8.856, 23.409], [6.73, 7.11, 25.366], [6.591, 5.317, 21.187], [4.972, 3.672, 21.809], [6.726, 3.613, 25.364], [2.772, 5.365, 24.996], [7.024, 0.042, 19.745], [1.519, 1.858, 23.408], [8.81, 1.227, 21.015], [8.616, 7.779, 16.446], [6.77, 5.36, 23.408], [2.665, 4.835, 17.803], [1.52, 5.359, 23.41], [2.752, 7.026, 21.352], [8.022, 3.783, 18.283], [3.918, 0.116, 25.415], [9.492, 1.857, 23.6], [1.498, 5.094, 12.061], [1.481, 7.109, 25.371], [1.476, 0.114, 25.366], [0.701, 5.712, 19.417], [1.678, 5.442, 21.236], [5.759, 7.126, 21.773], [10.608, 0.109, 23.891], [9.904, 9.238, 15.682], [4.114, 3.003, 20.678], [9.869, 6.862, 17.69], [4.602, 9.442, 17.102], [7.008, 9.162, 16.387], [5.95, 3.795, 16.802], [2.638, 0.941, 18.048], [0.979, 2.638, 17.114], [0.556, 1.554, 19.362], [3.208, 1.824, 21.133], [2.11, 7.416, 17.435], [5.598, 5.156, 19.356], [5.176, 0.277, 15.683], [11.031, 10.228, 15.834], [10.905, 0.165, 17.424], [9.963, 4.239, 13.394], [1.913, 9.618, 15.867], [6.68, 4.901, 17.954], [1.315, 5.803, 17.573], [6.556, 9.634, 18.118], [6.55, 1.312, 15.229], [1.219, 1.435, 17.971], [5.08, 9.572, 14.256], [3.852, 1.27, 15.491], [7.139, 6.392, 17.106], [0.645, 3.88, 12.523], [5.214, 2.422, 19.803], [0.654, 5.007, 16.067], [10.882, 0.996, 15.033], [2.885, 9.299, 19.788]]}, "run_times": ["melt and quench of 2 cells with the learned potential PET-MAD, 64 runs (174 atoms): 2,265 to 5,448 s each on 4 vCPUs (AMD EPYC, Intel Xeon).", "r²SCAN relaxation, 127 runs (174 atoms): 117 to 1,138 s each on 16 vCPUs (AMD EPYC, Intel Xeon).", "HSE06 single point, 4 runs (174 atoms): 547 to 857 s each on 16 vCPUs (AMD EPYC)."]}